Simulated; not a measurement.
{"formula": "Zr3TaC4", "space_group": "Pm-3m", "property": "plasma frequency and Fermi velocity", "method": {"name": "r²SCAN", "program": "The DFT code and BoltzTraP2 26.3.1", "known_error": "In our tests on 28 metals, its plasma frequencies missed the measured ones by 13% in the median and were mostly too high, most of all in the magnets Fe and FeSn, at 1.7 and 2.6 times the measured."}, "notes": ["BoltzTraP2 interpolated the bands from 85 irreducible k-points. The sums over the Fermi surface are at 300 K, without spin–orbit coupling. The plasma frequency is Drude's, unscreened. All electrons are taken to have one mean free path λ, which isn't calculated. Correlations that make electrons heavier are left out."], "caution": "The crystal's structure or ground state is in some doubt; see the notes after the results.", "values": {"plasma_frequency_eV": 5.03, "rms_fermi_velocity_1e5_m_per_s": 7.88, "resistivity_times_mean_free_path_1e-16_ohm_m2": 15.4}, "structure": {"cell": {"a": 4.64}, "sites": [["Zr", "3c", 0, 0.5, 0.5], ["Ta", "1a", 0, 0, 0], ["C", "1b", 0.5, 0.5, 0.5], ["C", "3d", 0.5, 0, 0]], "relaxed_in": "r²SCAN", "starting_structure": "a calculated one, made by putting other elements into a structure from the Materials Project or the Crystallography Open Database and relaxing it with the learned potential PET-OMat"}, "ground_state": {"method": "r²SCAN", "program": "dft", "energy_above_hull_meV_per_atom": 26, "magnetic_order": "none"}, "notes_on_the_results": {"notes": ["On their own k-mesh, these sums have 0.19 states per eV and atom at the Fermi level.", "The remaining notes are on the crystal's structure and ground state.", "Another structure of this formula, one from Alexandria in space group Cmmm, lies 25 meV per atom below the crystal."]}, "run_times": {"this_property": ["r²SCAN single point with band energies, 3 runs (8 atoms, 500 k-points): from 4 s (bands at 40 k-points) to 15 s (bands at 320 k-points) on 4 vCPUs, summing to 32 s.", "BoltzTraP2, band interpolation and Boltzmann transport, 2 runs (8 atoms, 7 bands): 11 s (40 irreducible k-points) and 17 s (85 irreducible k-points) on 4 vCPUs (AMD EPYC).", "Together these used 4.0 vCPU-minutes."]}}